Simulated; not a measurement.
{"formula": "UH2Br", "space_group": "R-3m", "property": "magnetic ground state among collinear orders", "method": {"name": "r²SCAN+rVV10", "program": "dft", "known_error": "On compounds of Ce, Yb and the actinides in our tests, it told rightly whether a magnet has a net moment or is an antiferromagnet in 29 of 41, and gave moments to 30 of 43 that have no magnetic order. Its competing phases and elements may have used any of our builds. Put on one zero, their energies agreed within 0.13 meV per atom in nine of ten, but about one magnetic run in fifty ended in another state."}, "notes": ["The moments are spins alone, and a site's is that within a sphere whose radius is about 0.4 of its atom's shortest bond.", "The values with spin–orbit coupling rest on a further run, with no atom moved and the spins started along c. All the others leave it out. A small change in an actinide's spin doesn't show that the coupling matters little.", "A partly filled 5f shell has several states in r²SCAN, and a calculation can end in one that is up to 0.1 eV per atom above the lowest, with another gap and another ranking of the magnetic orders.", "The moments on uranium are the spins alone, without the orbital moment, which opposes the spin and is usually as large or larger. The real moments on uranium, and their order, may be quite different, or they may vanish.", "r²SCAN puts the filled 5f levels of uranium too high and the empty ones too low, so the real gap may be much wider than r²SCAN's."], "caution": "Some of these results are doubtful; see the notes after them.", "values": {"magnetic_order": "antiferromagnetic", "kind_of_order_is_decided_in_this_method": true, "net_moment_μB_per_formula_unit": 0.0, "site_moments_μB": {"U": [2.15, -2.15]}, "with_spin_orbit": {"sizes_of_spin_moments_μB": {"U": 2.01}}, "without_it_on_the_same_k_points": {"sizes_of_spin_moments_μB": {"U": 2.15}}}, "structure": {"cell": {"a": 3.862, "c": 31.249}, "sites": [["U", "6c", 0, 0, 0.1148], ["H", "6c", 0, 0, 0.1879], ["H", "6c", 0, 0, 0.4533], ["Br", "6c", 0, 0, 0.2833]], "relaxed_in": "r²SCAN+rVV10", "starting_structure": "a calculated one from the Open Quantum Materials Database"}, "ground_state": {"method": "r²SCAN+rVV10", "program": "dft", "energy_above_hull_meV_per_atom": 6}, "notes_on_the_results": {"notes": ["By their coarse meshes of k-points, the list's energies can be several meV off.", "Spins are parallel out to 3.86 Å, and opposed in all of the U–U pairs at 3.94 Å and in all at 5.51 Å. The spins form alternating (001) layers, 3.2 to 7.2 Å apart.", "This is the lowest state found from ten collinear starts. The list's distances and energies, per U, are from rougher runs with fewer k-points, on the structure relaxed from parallel spins. With the two compared states relaxed and with the full k-points, this state lies 18.1 meV per U below parallel spins. The order that is lowest in the list has no final run to set against this one, so the pattern of the opposed spins is in doubt. The list leaves out further states, from −1.3 up."]}}